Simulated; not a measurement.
{"formula": "WNi4Ir", "space_group": "F-43m", "property": "magnetic ground state among collinear orders", "method": {"name": "r²SCAN", "program": "dft", "known_error": "On metals of V to Ni other than oxides and halides in our tests, it told rightly whether a magnet has a net moment or is an antiferromagnet in 82 of 96, made strong magnets' net moments 14% too large on average, and gave moments to 13 of 22 that have no magnetic order. Its competing phases and elements may have used any of our builds. Put on one zero, their energies agreed within 0.13 meV per atom in nine of ten, but about one magnetic run in fifty ended in another state."}, "notes": ["The moments are spins alone, and a site's is that within a sphere whose radius is about 0.4 of its atom's shortest bond.", "The values with spin–orbit coupling rest on a further run, with no atom moved and the spins started along c. All the others leave it out.", "Moments that are too large can reverse the polarisation's sign, as they do in iron.", "In our tests r²SCAN made most magnetic metals' net moments too large, a few by over half. A weak moment can be several times too large, and even a large one may not be real."], "caution": "Some of these results are doubtful; see the notes after them.", "structure": {"cell": {"a": 6.542}, "sites": [["W", "4a", 0, 0, 0], ["Ni", "16e", 0.6247, 0.6247, 0.6247], ["Ir", "4c", 0.25, 0.25, 0.25]], "relaxed_in": "r²SCAN", "starting_structure": "a calculated one from the Alexandria database"}, "values": {"magnetic_order": "ferromagnetic", "kind_of_order_is_decided_in_this_method": true, "net_moment_μB_per_formula_unit": 1.74, "magnetisation_T": 0.29, "site_moments_μB": {"Ni": 0.43, "Ir": 0.18}, "spin_polarisation_at_fermi_level_percent": -1, "with_spin_orbit": {"sizes_of_spin_moments_μB": {"Ni": 0.4, "Ir": 0.14}, "net_spin_moment_μB_per_formula_unit": 1.6}, "without_it_on_the_same_k_points": {"sizes_of_spin_moments_μB": {"Ni": 0.42, "Ir": 0.19}, "net_spin_moment_μB_per_formula_unit": 1.69}, "list_of_orders": [{"order": "parallel spins", "energy_meV_per_magnetic_atom": 0}, {"order": "spins opposed in 1/4 of the Ni–Ni pairs at 2.31 Å (0.1 μB on Ir)", "energy_meV_per_magnetic_atom": 10.1}, {"order": "no moments", "energy_meV_per_magnetic_atom": 17.0}]}, "ground_state": {"method": "r²SCAN", "program": "dft", "energy_above_hull_meV_per_atom": 62}, "notes_on_the_results": {"notes": ["By their coarse meshes of k-points, the list's energies can be several meV off.", "The polarisation is averaged over about 0.1 eV, and is negative since it favours the minority spin.", "DFT often gives a metal weak moments that the real one lacks, so this one's may not be real.", "This is the lowest state found from 11 collinear starts. The list's distances and energies, per Ni, are from rougher runs with fewer k-points, on the structure relaxed from parallel spins. With the two compared states relaxed and with the full k-points, the best other state lies 9.8 meV per Ni higher."]}}